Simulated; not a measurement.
{"formula": "Ag2BiSnSe4", "space_group": "R3m", "property": "orbital make-up of the electronic states", "method": {"name": "r²SCAN, with Löwdin's projections of the states", "program": "our DFT code", "known_error": "In our tests on 61 crystals, our DFT code and VASP agreed within 0.05 eV on a centre and 1 point on a share nine times in ten, but another choice of orbitals often changes a share by 10 to 60% of itself, and typically moves a centre by 0.1 eV, or by 0.3 for an early metal's d and 0.7 for a metal's p."}, "notes": ["Our DFT code projects the states on free atoms' orbitals, made orthogonal by Löwdin's method, and our own script averages over energy, so counts and shares are approximate.", "A shell's centre is the mean energy of the middle 80% of its filled states, over all its element's atoms, and its marks are the means around their 10% and 90% points. Its count includes its share of the bonds, so a formally empty shell has one too.", "Energies are from the Fermi level, and states are counted down to −12 eV, or −17 for Bi 6s, Bi 6p, Sn 5s, Sn 5p and Se 4p. A shell may have gaps between its marks, so its centre is a mean and needn't be a level. Weight in a distant band can pull a mark far out, and the centre too.", "Densities of states are of both spins, and are converged to about 5%, except beside narrow peaks and in dips. Those at the Fermi level are averaged over about 0.1 eV, so beside a steep edge they take in its tail.", "The rest of the states lies in shells that aren't named, such as most elements' outer s, or in no orbital, as between the atoms. Most metals' empty p shells aren't projected on, so their neighbours' counts and shares take in part of that weight.", "These states are calculated without spin–orbit coupling, which would split Bi 6p, Se 4p and Sn 5p."], "structure": {"cell": {"a": 4.109, "c": 40.212}, "sites": [["Ag", "3a", 0, 0, 0], ["Ag", "3a", 0, 0, 0.2665], ["Bi", "3a", 0, 0, 0.512], ["Sn", "3a", 0, 0, 0.7503], ["Se", "3a", 0, 0, 0.1332], ["Se", "3a", 0, 0, 0.3783], ["Se", "3a", 0, 0, 0.6331], ["Se", "3a", 0, 0, 0.8877]], "relaxed_in": "r²SCAN", "starting_structure": "a calculated one from the Alexandria database"}, "values": {"filled_shells": {"Ag 4d": {"electrons_per_atom": 9.8, "centre_eV": -3.64, "lower_mark_eV": -4.7, "upper_mark_eV": -2.2}, "Bi 6s": {"electrons_per_atom": 2.0, "centre_eV": -10.74, "lower_mark_eV": -14.0, "upper_mark_eV": -4.5}, "Bi 6p": {"electrons_per_atom": 2.4, "centre_eV": null, "lower_mark_eV": null, "upper_mark_eV": -1.4}, "Sn 5s": {"electrons_per_atom": 1.8, "centre_eV": -5.99, "lower_mark_eV": -9.1, "upper_mark_eV": -0.6}, "Sn 5p": {"electrons_per_atom": 1.8, "centre_eV": null, "lower_mark_eV": null, "upper_mark_eV": -1.2}, "Se 4p": {"electrons_per_atom": 4.6, "centre_eV": -2.9, "lower_mark_eV": -5.4, "upper_mark_eV": -0.6}}, "states_at_the_fermi_level_per_eV_per_atom": 0.44, "mean_states_per_eV_per_atom_in_ranges_from_the_fermi_level": {"−1.5 to 0 eV": 0.55, "−0.3 to 0 eV": 0.58, "0 to 0.3 eV": 0.28, "0 to 1.5 eV": 0.12}, "shares_at_the_fermi_level_percent": {"Se 4p": 63, "Ag 4d": 13, "Sn 5s": 10, "Bi 6p": 4, "Sn 5p": 4, "Bi 6s": 1, "the rest": 5}, "states_at_the_fermi_level_per_eV_per_atom_of_its_element": {"Ag 4d": 0.23, "Bi 6s": 0.04, "Bi 6p": 0.14, "Sn 5s": 0.36, "Sn 5p": 0.13, "Se 4p": 0.56}}, "ground_state": {"method": "r²SCAN", "program": "our DFT code", "energy_above_hull_meV_per_atom": 72, "magnetic_order": "none"}, "notes_on_the_results": {"notes": ["Part of Bi 6p lies far down, among the s bands, which pull its lower mark down to −10.9 eV, and can pull its centre too, which comes out at −4.16 eV, so neither is given as a value.", "Part of Sn 5p lies far down, among the s bands, which pull its lower mark down to −13.2 eV, and can pull its centre too, which comes out at −4.40 eV, so neither is given as a value.", "Within 1.5 eV of the Fermi level the density of states, per eV and atom and averaged over about 0.1 eV, is highest (0.76) at −0.90 eV. Unaveraged, it is under 0.002, as in a gap or a very light band, from about +0.53 to +0.88 eV."]}, "run_times": {"this_property": ["Our DFT code, r²SCAN single point with density of states (8 atoms, 10×10×10 k-mesh, 19×19×19 k-mesh for the density of states): 92 s on 16 vCPUs (AMD EPYC)."]}}